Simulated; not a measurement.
{"formula": "Ba3Pd2Sb4", "space_group": "C2/m", "property": "optical response and colour of a metal", "method": {"name": "r²SCAN+rVV10", "program": "dft", "known_error": "In our tests on 21 metals, its reflectance near 633 nm missed the measured one by 4 percentage points in the median, but by 19 to 28 in copper, TiN and AuAl₂, and in an earlier test by 38 in VN."}, "notes": ["The spectrum is that of independent particles, without local fields or spin–orbit coupling. The free electrons' damping isn't calculated, but taken as 0.1 eV. The transitions between bands are smeared by 0.1 eV, and their lifetimes, which would smooth peaks and dips, are left out.", "A reflectance is a flat surface's at normal incidence, and the colour is that of its mirror reflection in daylight. They and ε are means over polarisations. The film is free-standing and has that mean ε, and the sunlight is AM1.5G. The sphere is far smaller than the wavelength, and a value for a range is a mean over photon energy. The dip is the lowest clear local minimum from 390 to 750 nm, and its place is only rough.", "The lowest plasmon is taken as the first energy at which ε₁ rises through zero with an ε₂ under 2, or under 5 if that zero is sharp. The strongest peak of energy loss can lie far higher. Over 8 eV ε₁ often grazes zero, so the plasmon can be many eV wide, and another zero could have counted. Its energy hasn't been tested against measurement."], "values": {"unscreened_plasma_energy_of_free_electrons_eV": 2.4, "least_unscreened_plasma_energy_over_polarisations_eV": 1.6, "polarisation_of_plasmon_and_onset": "in the direction in which the crystal conducts best", "lowest_plasmon_eV": 11.22, "interband_onset_eV": null, "reflectance_percent": {"450 nm": 43, "550 nm": 40, "633 nm": 42, "650 nm": 43}, "permittivity_at_633_nm": {"ε1": 2.5, "ε2": 11}, "dip_in_reflectance": {"wavelength_nm": 520, "reflectance_percent": 39}, "interband_ε2": {"0.5 eV": 29, "0.75 eV": 25, "1 eV": 23, "1.25 eV": 18, "1.5 eV": 18, "2 eV": 11, "3 eV": 10, "5 eV": 6.8}, "colour_CIELAB": {"L*": 70, "a*": 3, "b*": -2, "C*": 4}, "sunlight_absorbed_by_an_opaque_piece_percent": 54, "daylight_through_a_10_nm_film_percent": 38, "width_of_hyperbolic_range_eV": 0.0, "absorption_of_a_small_sphere_in_water_um2_per_um3": {"400 to 700 nm": 17, "700 to 1350 nm": 6.3}, "mean_interband_ε2_from_800_to_2500_nm": 22}, "structure": {"cell": {"a": 12.696, "b": 4.796, "c": 9.499, "beta": 109.98}, "sites": [["Ba", "2a", 0, 0, 0], ["Ba", "4i", 0.3883, 0, 0.3237], ["Pd", "4i", 0.3125, 0, 0.6601], ["Sb", "4i", 0.1249, 0, 0.4007], ["Sb", "4i", 0.2806, 0, 0.9235]], "relaxed_in": "r²SCAN+rVV10", "starting_structure": "a calculated one from the Alexandria database"}, "ground_state": {"method": "r²SCAN+rVV10", "program": "dft", "energy_above_hull_meV_per_atom": 60, "magnetic_order": "none"}, "notes_on_the_results": {"notes": ["The free electrons' plasma energy is 2.40 eV (3.1 along b, 2.2 at 12° from c and 1.6 at 32° from a). The plasmon is given for light polarised in the direction in which the crystal conducts best. That polarisation's ε₁ first rises through zero at 0.88 eV, but with an ε₂ of 24 that is too damped to count as a plasmon. The lowest zero that is sharp, or has little loss, is the plasmon at 11.22 eV.", "Up to 8 eV, the mean ε₂ of the transitions between bands has a local peak of 30 at 0.5 eV. For light polarised in the direction in which the crystal conducts best, the ε₂ of the transitions between bands is already over 1 at 0.3 eV, the lowest energy that is looked at, so no onset is given. A clear window, in which it stays under 1 just above the plasmon, is looked for only where the plasmon lies under 5 eV.", "At 633 nm, by axis, ε is −0.79 + 14i at 28° from c, 0.28 + 12i along b and 8.1 + 7.8i at 48° from a. Depending on the polarisation, the reflectance runs from 32 to 49%, a contrast of 17 points.", "The absorption of a small sphere of it in water has no strong, clear peak between 0.5 and 5 eV, but rises to 66 μm² per μm³ by 5 eV. The sphere's plasmon needs ε₁ near −3.5 and a small ε₂.", "From 2.67 eV to 5.07 eV, ε₁ is negative for one polarisation and positive for another, and that is the widest of several such stretches. But to count as hyperbolic it has to be larger in size than ε₂ in both, and no such range is 0.05 eV wide. Within that stretch it comes nearest at 3.00 eV, where ε is −2.8 + 9.8i at 13° from c and 3.7 + 8.9i at 33° from a.", "The remaining notes are on the crystal's structure and ground state.", "Another structure of this formula, one from Alexandria in space group C2/m too but with its atoms arranged differently, lies 47 meV per atom below the crystal."]}, "run_times": {"this_property": ["r²SCAN+rVV10 single point with independent-particle optics (9 atoms, 240 k-points, 163 bands, k·p interpolation between the k-points): 35 s on 16 vCPUs (AMD EPYC)."]}}